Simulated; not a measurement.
{"formula": "Rb2CuVTe4", "space_group": "Fddd", "property": "relaxed structure and formation energy", "method": {"name": "r²SCAN+rVV10", "program": "dft"}, "notes": ["A learned potential took the relaxation's first steps, and DFT finished it. No distortion of lower symmetry was looked for, except any that an order of spins or orbitals brings, so the crystal may be unstable against one.", "The values with spin–orbit coupling rest on a further run, with no atom moved. All the others leave it out.", "The hull is built from a list of measured and predicted phases of these elements, in the same method. Most of those were relaxed by a learned potential and then loosely by DFT, which in a few left the potential's cell as it was.", "In our tests the cohesive energies of 22 transition metals missed by 0.4 eV per atom on average, and a compound carries its elements' errors in proportion.", "The formation energy is relative to bcc Rb, fcc Cu, bcc V and trigonal Te.", "Our list of phases has no other structure of this formula, so none was compared.", "r²SCAN+rVV10 puts Cu's and Ag's filled d levels too high, so such a compound's gap is typically 0.6 to 1.1 eV too narrow, and can close."], "values": {"formation_energy_eV_per_atom": -0.723, "energy_above_hull_meV_per_atom": 9, "cohesive_energy_eV_per_atom": 3.32, "band_gap_eV": 0.83, "gap_is_direct": false, "least_direct_gap_eV": 0.95, "density_g_per_cm3": 4.8, "volume_Å3_per_atom": 34.43, "magnetic_order": "none", "formation_energy_with_spin_orbit_eV_per_atom": -0.718, "band_gap_with_spin_orbit_eV": 0.75, "least_direct_gap_with_spin_orbit_eV": 0.92, "dimensions_of_bonding": 3, "is_polar": false, "nearest_neighbours_Å": {"V–Te": 2.51, "Cu–Te": 2.58, "Rb–Te": 3.66}, "neighbours": {"Rb": "8 Te at 3.66 to 3.87 Å", "Cu": "4 Te at 2.58 Å and 2 V at 3.00 Å [CuTe₄ tetrahedron, angles 106 to 112°]", "V": "4 Te at 2.51 Å and 2 Cu at 3.00 Å [VTe₄ tetrahedron]", "Te": "1 V at 2.51 Å, 1 Cu at 2.58 Å (V–Te–Cu 72°) and 4 Rb at 3.66 to 3.87 Å"}, "lowest_mixture_of_other_formulas": [{"formula": "Rb2Cu2VTe4", "space_group": "C222", "share_of_atoms": 0.562, "formation_energy_eV_per_atom": -0.661, "structure_is_by_analogy": true}, {"formula": "Rb2Te2", "space_group": "Pbam", "share_of_atoms": 0.25, "formation_energy_eV_per_atom": -1.033, "structure_is_from": "the Materials Project"}, {"formula": "VTe2", "space_group": "Pa-3", "share_of_atoms": 0.188, "formation_energy_eV_per_atom": -0.547, "structure_is_by_analogy": true}], "energy_above_that_mixture_meV_per_atom": 9}, "structure": {"origin_choice": 2, "cell": {"a": 6.007, "b": 14.348, "c": 25.562}, "sites": [["Rb", "16g", 0.125, 0.125, 0.4435], ["Cu", "8a", 0.125, 0.125, 0.125], ["V", "8b", 0.125, 0.125, 0.625], ["Te", "32h", 0.1155, 0.2747, 0.9323]], "relaxed_in": "r²SCAN+rVV10", "before_relaxation": {"source": "a guess, made by putting other elements into another crystal's structure, and relaxing or resizing it with learned potentials", "space_group": "Fddd", "origin_choice": 2, "cell": {"a": 6.025, "b": 14.883, "c": 26.221}, "sites": [["Rb", "16g", 0.125, 0.125, 0.444], ["Cu", "8a", 0.125, 0.125, 0.125], ["V", "8b", 0.125, 0.125, 0.625], ["Te", "32h", 0.1157, 0.2774, 0.9306]]}}, "notes_on_the_results": {"notes": ["Through its 4 Te, Cu shares edges with 2 V. Through its 4 Te, V shares edges with 2 Cu. That count leaves out Rb.", "The relaxed crystal is itself among the listed phases, one built by analogy with a form of Rb₂CuVS₄.", "No lower state came from starting with parallel spins.", "The band gap is indirect, from a point near k = (0.5, 0, 0.48) to the zone-boundary point k = (0, 0, 1). The least direct gap lies at a point near k = (0, 0, 0.78). Here k is in the reciprocal axes of the conventional cell."], "on_the_method": {"known_error": "On compounds with a large volume per atom in our tests, it missed measured formation enthalpies by 0.06 eV per atom and volumes by 1.7% on average. Its competing phases and elements may have used any of our builds. Put on one zero, their energies agreed within 0.13 meV per atom in nine of ten, but about one magnetic run in fifty ended in another state."}}, "run_times": {"relaxation_and_ground_state": ["The learned potential PET-OMat, first guess at the structure, which DFT may not use (16 atoms): 9 s on 4 vCPUs (Intel Xeon).", "r²SCAN+rVV10 single point, 4 runs (16 atoms, 20 k-points): from 9 s (light settings) to 43 s (spin-polarised) on 4 vCPUs (Intel Xeon), summing to 82 s.", "r²SCAN+rVV10 single point, 2 runs (16 atoms): 14 s (96 k-points) and 15 s (80 k-points) on 16 vCPUs (Intel Xeon).", "r²SCAN+rVV10 relaxation (16 atoms, 40 k-points, 7 steps): 22 s on 16 vCPUs (Intel Xeon).", "r²SCAN+rVV10 single point with band energies, 3 runs (16 atoms, 48 k-points): from 11 s (bands at 22 k-points) to 27 s (bands at 72 k-points) on 16 vCPUs (Intel Xeon), summing to 51 s.", "r²SCAN+rVV10+SOC single point with band energies (16 atoms, 20 k-points, bands at 13 k-points): 22 s on 16 vCPUs (Intel Xeon).", "Together these used 39 vCPU-minutes."]}}